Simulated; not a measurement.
{"formula": "CsPaOsO6", "space_group": "Imma", "property": "magnetic ground state among collinear orders", "method": {"name": "r²SCAN", "program": "dft", "known_error": "On oxides and halides that come out as metals without a U in our tests, it told rightly whether a magnet has a net moment or is an antiferromagnet in 25 of 44, and gave moments to 32 of 38 that have no magnetic order. Its competing phases and elements may have used any of our builds. Put on one zero, their energies agreed within 0.13 meV per atom in nine of ten, but about one magnetic run in fifty ended in another state."}, "notes": ["The moments are spins alone, and a site's is that within a sphere whose radius is about 0.4 of its atom's shortest bond. That holds only a third to three quarters of a 4d or 5d ion's spin.", "A label such as O3 counts that element's sites, in the structure's order.", "The values with spin–orbit coupling rest on a further run, with no atom moved and the spins started along c. All the others leave it out.", "Few compounds of Pa have been made, so a missing competing phase is likelier than usual.", "Without a U, r²SCAN can turn an insulating oxide or halide with moments into a metal.", "The magnetic orders were compared without spin–orbit coupling, which is strong on Os, and can change which is lowest.", "r²SCAN can give a metal moments that are too large, or that the real one lacks, and can choose the wrong order."], "caution": "Some of these results are doubtful; see the notes after them.", "structure": {"cell": {"a": 7.34, "b": 7.935, "c": 10.746}, "sites": [["Cs", "4e", 0, 0.25, 0.6047], ["Pa", "4a", 0, 0, 0], ["Os", "4c", 0.25, 0.25, 0.25], ["O", "4e", 0, 0.25, 0.2842], ["O", "4e", 0, 0.25, 0.9222], ["O", "16j", 0.2154, 0.0799, 0.1269]], "relaxed_in": "r²SCAN", "starting_structure": "a calculated one from the Alexandria database"}, "values": {"magnetic_order": "antiferromagnetic", "kind_of_order_is_decided_in_this_method": true, "net_moment_μB_per_formula_unit": 0.0, "site_moments_μB": {"Os": [0.53, -0.53], "O3": [0.03, -0.03]}, "with_spin_orbit": {"sizes_of_spin_moments_μB": {"Os": 0.49}}, "without_it_on_the_same_k_points": {"sizes_of_spin_moments_μB": {"Os": 0.52}}, "list_of_orders": [{"order": "spins opposed in half of the Os–Os pairs at 3.65 Å and none at 6.71 Å", "energy_meV_per_magnetic_atom": -29}, {"order": "the ground state's order (spins opposed in all of the Os–Os pairs at 3.65 Å and none at 6.71 Å)", "energy_meV_per_magnetic_atom": -17.9}, {"order": "spins opposed in half of the Os–Os pairs at 3.65 Å and half at 6.71 Å", "energy_meV_per_magnetic_atom": -17.4}, {"order": "spins opposed in all of the Os–Os pairs at 3.65 Å and half at 6.71 Å", "energy_meV_per_magnetic_atom": -14.2}, {"order": "parallel spins", "energy_meV_per_magnetic_atom": 0}]}, "ground_state": {"method": "r²SCAN", "program": "dft", "energy_above_hull_meV_per_atom": 40}, "notes_on_the_results": {"notes": ["By their coarse meshes of k-points, the list's energies can be several meV off.", "Spins are opposed in all of the Os–Os pairs at 3.67 Å. The spins form alternating (100) layers, 3.7 Å apart. The pairs that O bridges at over 140° are Os–O–Os at 3.67 Å (157°), all opposed.", "This is the lowest state found from nine collinear starts. The list's distances and energies, per Os, are from rougher runs with fewer k-points, on the structure relaxed from parallel spins. With the two compared states relaxed and with the full k-points, this state lies 28 meV per Os below parallel spins. The order that is lowest in the list ends 1.4 meV per Os above this one. The list leaves out further states, from −12.4 up.", "Spin–orbit coupling takes the ground state's density of states at the Fermi level from 0.56 to 0.40 per eV per atom. So large a change may come from a sharp peak, and is then unreliable."]}}